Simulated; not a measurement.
{"step": "CH3C* → CH3* + C*", "face": "η₂-CuAl(001)", "about": "Part of a network of reactions for the thermal atomic layer deposition of CuAl on itself. The slab was cut from the crystal at rev-vdW-DF2's lattice (a = 12.064, b = 4.085, c = 6.914 Å), and is 11.3 Å thick, with its lowest 70% of atoms held and Al and Cu outermost. That cell is monoclinic, with β = 124.9°. In rev-vdW-DF2 it had the lowest surface energy of 43 endings of 6 low-index faces that aren't polar, each in its smallest cell, at chemical potentials midway between those of the film's equilibria with its two neighbouring solids. In rev-vdW-DF2's tests of this slab with Cl, CO and an adatom, a finer k-mesh than the energies' moved an energy of adsorption by up to 0.02 eV (1.6%), a wider cell (where the site was the same) by 0.01 eV (1.1%), and more held layers by 0.05 eV (3.6%), where the percentages are of those energies' mean size. The film is taken to be this form of the crystal, though it may grow in another, or be amorphous.", "method": "Plane-wave PAW DFT in our DFT code. rev-vdW-DF2 made the structures and vibrations, from starts that learned potentials proposed, and r²SCAN+rVV10, optB88-vdW and RPBE are single points on those structures. optB88-vdW is close kin to rev-vdW-DF2, so their agreement shows little, and RPBE has no dispersion, so it binds large fragments too weakly. A star marks what is adsorbed. Each fragment is alone in its cell on a clean face, where a film that grows is crowded and rough. Energies are electronic, with no zero-point energy unless they say so. The slab is Al60Cu55, with its lowest 80 atoms held, in a cell of 1.23 nm² by 27.5 Å, with a dipole correction. Its k-mesh is 2×2 shifted for structures and 3×3 shifted for energies, which are extrapolated from a Gaussian smearing of 0.2 eV. Each energy had a search for lower electronic states. rev-vdW-DF2's also tested for a magnet, and the other methods have spin only where it found one. Wavenumbers are with the slab held still, so by the reduced mass the stretch of a bond to one of its atoms is too low, by up to about half where that atom is much the lighter. Reactants and products are each at their lowest found, and apart, from runs that aren't among those timed here. Atoms count as bonded within 1.22 times the sum of their covalent radii plus 0.1 Å, and hollows of different stacking aren't told apart.", "search": "The learned potential PET-MAD began 18 scans and 40 guesses with the bonds half made, and refined the lowest, which it also tried at 24 other places. Another learned potential climbed from 32 copies of the lowest tops. DFT tried 3 of the lowest paths, and a lower one may exist. Moves between sites and conformers are taken to be faster than the step. One calculator jumped between all these structures, which is the likely cause of any warning on its trajectory's energy.", "known_errors": ["Against 15 barriers of small molecules on Ru, Rh, Ir and NiAl, derived from measurements (three are those of functionals that match molecular beams, one of them RPBE), the mean absolute error was 0.41 eV (46% of the mean size) in rev-vdW-DF2, 0.50 (55%) in r²SCAN+rVV10, 0.35 (39%) in optB88-vdW and 0.16 (18%) in RPBE. On average rev-vdW-DF2 put the 7 from the gas 0.56 eV (77%) too low, the 5 splittings on the surface 0.29 eV (31%) too low and the 3 recombinations 0.28 eV (22%) too high. In rev-vdW-DF2, 29 differences between them of over 0.2 eV (0.87 on average) were 58% off, and 86% had the right sign. So rev-vdW-DF2 missed our pass mark (0.2 eV and 25%, with differences under 50% off and 85% right in sign). RPBE met it. Trends between faces are barely tested. No measured case had a halogen, a precursor or a large ligand, or was on Mo or a silicide.", "A random 162 steps were searched again on PET-MAD alone, about three times as hard and from another seed. In rev-vdW-DF2 its top was over 0.1 eV lower (about 14% of a typical barrier) in 24, and that much higher in 11. Only 10 of the lower ones were converged saddles that lead to the products, and those were at most 0.5 eV lower.", "As a test of the program alone, VASP made r²SCAN+rVV10 single points on the same structures for 1099 steps of smaller fragments without spin. Its barriers differed from our DFT code's by a mean 0.004 eV (0.6% of their mean size), and by at most 0.03."], "outcome": "The top is a saddle that was converged on DFT's forces, with a negative curvature along its mode. DFT relaxations from its two sides gave the structures before and after it. Those could stop at 0.05 eV/Å, so either may be a shelf and no true minimum.", "top_above_the_reactants_eV": {"rev-vdW-DF2": 1.82, "r²SCAN+rVV10": 2.02, "optB88-vdW": 1.79, "RPBE": 1.88, "range": "0.23 eV, 12% of their mean size (0.23 eV without RPBE)"}, "reaction_energy_eV": {"rev-vdW-DF2": 0.24, "r²SCAN+rVV10": 0.41, "optB88-vdW": 0.13, "RPBE": 0.22, "range": "0.28 eV, 112% of their mean size (0.28 eV without RPBE)", "signs": "agree"}, "rates": {"about": "By transition-state theory, at kT/h over the highest in free energy of the top and the two sides, with no tunnelling, diffusion or count of equivalent paths. Where two fragments meet, a constant is per site, and is to be multiplied by both coverages. The adsorbate's atoms vibrate harmonically on a rigid slab, with imaginary modes and those under 50 cm⁻¹ raised to that, which understates the entropy of what is loosely bound.", "°C": [200, 300, 400], "forward": {"rev-vdW-DF2_zero_point_change_to_the_top_eV": -0.11, "rev-vdW-DF2_prefactor_over_the_top_at_300_°C_per_s": "3.2e+12", "log10_rate_constant_per_s": {"rev-vdW-DF2": [-5.8, -2.5, -0.2], "r²SCAN+rVV10": [-7.9, -4.3, -1.7], "optB88-vdW": [-5.5, -2.3, 0.0], "RPBE": [-6.4, -3.0, -0.7], "range": [2.4, 2.0, 1.7], "range_without_RPBE": [2.4, 2.0, 1.7]}}, "backward": {"rev-vdW-DF2_zero_point_change_to_the_top_eV": -0.03, "rev-vdW-DF2_prefactor_over_the_top_at_300_°C_per_s": "2.4e+12", "log10_rate_constant_per_s": {"rev-vdW-DF2": [-4.2, -1.3, 0.8], "r²SCAN+rVV10": [-4.5, -1.5, 0.6], "optB88-vdW": [-5.1, -2.0, 0.2], "RPBE": [-5.0, -2.0, 0.2], "range": [0.9, 0.7, 0.6], "range_without_RPBE": [0.9, 0.7, 0.6]}}}, "in_rev-vdW-DF2": {"apart": {"CH3C*": "C to 2 Al and 2 Cu", "CH3*": "C to 1 Al", "C*": "C to 3 Al and 2 Cu"}, "along_the_path": {"before": {"eV_against_the_top_on_the_structures_mesh": -1.27, "parting_C1–C2_Å": 1.55, "bonded": "C to 3 Al and 1 Cu"}, "top": {"eV_against_the_top_on_the_structures_mesh": 0.0, "parting_C1–C2_Å": 2.17, "bonded": "C to 3 Al and 2 Cu; C to 1 Al"}, "after": {"eV_against_the_top_on_the_structures_mesh": -1.31, "parting_C1–C2_Å": 3.38, "bonded": "C to 3 Al and 2 Cu; C to 1 Al"}}, "at_the_top": {"bonds_to_the_slab_Å": {"C1–Al(s)": [2.08, 2.09, 2.13], "C1–Cu(s)": [2.15, 2.21], "C2–Al(s)": [2.17]}, "own_bonds_Å": {"C2–H3": 1.1, "C2–H4": 1.11, "C2–H5": 1.09}, "bader_charge_e": -2.09, "bader_charges_e": {"C1": -1.76, "C2": -0.43, "H3": 0.02, "H4": 0.02, "H5": 0.06}, "work_function_eV": {"clean": 4.09, "with_it": 4.01}, "d_band_centre_of_the_bonded_atoms_when_clean_eV": -3.68, "largest_move_of_a_slab_atom_Å": 0.49, "wavenumbers_cm-1": "439i 132 168 250 317 366 464 642 667 1091 1346 1399 2887 3010 3075", "structure_Å": "C1 0.00 0.00 0.66; C2 1.31 -0.67 2.25; H3 1.26 -1.76 2.41; H4 2.29 -0.24 2.54; H5 0.54 -0.16 2.84; Cu(s) 0.07 -0.06 -1.48; Al(s) -1.38 1.48 0.16; Al(s) 2.01 -0.54 0.19; Cu(s) 1.09 1.79 -0.06; Al(s) -1.02 -1.77 0.20"}}, "run_times": ["a search for a fragment's poses with the learned potential PET-MAD (120 atoms): 302 s on 16 vCPUs (AMD EPYC).", "a search for a step's saddles with the learned potential PET-MAD (120 atoms): 1,118 s on 16 vCPUs (Intel Xeon).", "rev-vdW-DF2 search for a saddle and its ends in our DFT code, with the learned potential PET-MAD choosing the steps, 2 runs (120 atoms): 849 to 1,275 s each on 16 vCPUs (AMD EPYC, Intel Xeon).", "rev-vdW-DF2 relaxation of a slab in our DFT code (115 atoms): 109 s on 16 vCPUs (Intel Xeon).", "rev-vdW-DF2 single point on a slab in our DFT code, with a search for lower electronic states, 3 runs (115 to 120 atoms): 61 to 696 s each on 16 vCPUs (AMD EPYC, Intel Xeon).", "r²SCAN+rVV10 single point on a slab in our DFT code, with a search for lower electronic states, 2 runs (115 to 120 atoms): 171 to 402 s each on 16 vCPUs (AMD EPYC, Intel Xeon).", "optB88-vdW single point on a slab in our DFT code, with a search for lower electronic states, 2 runs (115 to 120 atoms): 88 to 266 s each on 16 vCPUs (AMD EPYC, Intel Xeon).", "RPBE single point on a slab in our DFT code, with a search for lower electronic states, 2 runs (115 to 120 atoms): 43 to 73 s each on 16 vCPUs (AMD EPYC).", "searches for saddles and their ends with a learned potential, and not DFT (120 atoms): 35 s on one shared H100.", "rev-vdW-DF2 force constants of an adsorbate by finite differences in our DFT code (120 atoms): 1,102 s on 16 vCPUs (Intel Xeon)."]}